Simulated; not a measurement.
{"formula": "Cu2SBr2", "space_group": "C2/m", "property": "plasma frequency and Fermi velocity", "method": {"name": "r²SCAN", "program": "The DFT code and BoltzTraP2 26.3.1", "known_error": "In our tests on 28 metals, its plasma frequencies missed the measured ones by 13% in the median and were mostly too high, most of all in the magnets Fe and FeSn, at 1.7 and 2.6 times the measured."}, "notes": ["BoltzTraP2 interpolated the bands from 242 irreducible k-points. The sums over the Fermi surface are at 300 K, without spin–orbit coupling. The plasma frequency is Drude's, unscreened. All electrons are taken to have one mean free path λ, which isn't calculated. Correlations that make electrons heavier are left out.", "The remaining notes are on the crystal's structure and ground state.", "r²SCAN binds monovalent Cu in halides too weakly against divalent Cu and the metal, by 0.3 to 0.5 eV for each Cu atom in our tests against measurement. So it makes the real CuCl, CuBr and CuI unstable, and halides with less Cu too stable."], "values": {"plasma_frequency_eV": 1.47, "rms_fermi_velocity_1e5_m_per_s": 1.91, "resistivity_times_mean_free_path_1e-16_ohm_m2": 46.0, "lowest_plasma_frequency_eV": 1.11, "highest_plasma_frequency_eV": 1.81, "resistivity_times_mean_free_path_along_best_axis_1e-16_ohm_m2": 25.4, "resistivity_times_mean_free_path_along_worst_axis_1e-16_ohm_m2": 91.4}, "structure": {"cell": {"a": 14.671, "b": 3.965, "c": 10.853, "beta": 131.63}, "sites": [["Cu", "4i", 0.0281, 0, 0.2887], ["Cu", "4i", 0.253, 0, 0.2326], ["S", "4i", 0.0647, 0, 0.1244], ["Br", "4i", 0.1811, 0, 0.8168], ["Br", "4i", 0.3792, 0, 0.5382]], "relaxed_in": "r²SCAN", "starting_structure": "a calculated one from the Alexandria database"}, "ground_state": {"method": "r²SCAN", "program": "dft", "energy_above_hull_meV_per_atom": 56, "magnetic_order": "none"}, "notes_on_the_results": {"notes": ["The plasma frequency is 1.81 eV along b, 1.42 at 7° from a and 1.11 at 7° from the normal to the ab plane, with a root mean square of 1.47. On their own k-mesh, these sums have 0.53 states per eV and atom at the Fermi level.", "The resistivity times λ is 25.4 × 10⁻¹⁶ Ω m² along b, 67.1 at 4° from a and 91.4 at 4° from the normal to the ab plane, with a harmonic mean of 46.0."]}, "run_times": {"this_property": ["r²SCAN single point with band energies, 3 runs (10 atoms, 180 k-points): from 7 s (bands at 242 k-points) to 15 s (bands at 320 k-points) on 16 vCPUs, summing to 34 s.", "BoltzTraP2, band interpolation and Boltzmann transport, 2 runs (10 atoms, 6 bands): 3 s (104 irreducible k-points) and 3 s (242 irreducible k-points) on 4 vCPUs (AMD EPYC).", "Together these used 9.5 vCPU-minutes."]}}